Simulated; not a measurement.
{"formula": "InMoO4", "space_group": "Cmmm", "property": "lattice thermal conductivity", "of": {"temperature_K": 600}, "method": {"name": "the phonons' Boltzmann equation with three-phonon, four-phonon and isotope scattering but none by spins, and wave-like tunnelling between branches, on forces from r²SCAN+U", "program": "The DFT code, phono3py 4.13 and FourPhonon 1.3, with our own scripts for the force constants", "known_error": "In our test of r²SCAN near 300 K on 7 crystals with such strongly damped phonons, it was typically a factor of 1.4 from the measured value, and mostly too low. None of those was a metal or a magnet, or held hydrogen."}, "notes": ["The crystal is taken as perfectly ordered, and any mixing of its elements on one kind of site, as in a solid solution, would usually lower the conductivity, and greatly if their masses differ widely.", "The conductivity is a mean over directions, for the perfect lattice as it is at 0 K, whether or not that survives to this temperature.", "The force constants were fitted to the forces in 156 randomly displaced supercells, with Born charges found by perturbation theory with PBEsol+U, on the crystal as relaxed in that, with a U of 4.38 eV on Mo.", "The forces are those of the ferromagnetic state that was calculated, at 0 K. Heat that the spins carry is left out, and so is their scattering of phonons. That scattering would lower the lattice's part, above all where the spins are disordered. In our test at 300 K, MnF₂, MnO and MnTe, and NiO and Fe₂O₃ with a U, came out at 0.7 to 1.4 times their measured conductivities, but Cr₂O₃ at 3.4 times.", "The strongest bonds set the cubic forces' share, which says little of a loosely held atom.", "The carriers' medians are weighted by the heat that each mode carries, and that of the free path needn't be the product of the other two. These medians follow whichever modes still carry the heat, so more scattering can raise them.", "The carriers' speed along a direction is only its part that way, and the figures that name no direction are of the mean.", "Branches are counted from the lowest at each wavevector.", "The phonons' mesh has 2,142 wavevectors, and a listed mode's share of the heat is that of all its equivalent wavevectors together. The modes nearest Γ also stand for the longer waves that the mesh misses, so their shares, and those of the lowest frequencies, depend on the mesh. The four-phonon rates are sampled at random, so the lifetime and share of a mode that is scattered mostly that way can be far off.", "Tunnelling between branches is in the conductivity, and is left out of the shares of the heat and of the medians.", "The grains' walls are taken to scatter every phonon. The values by axis within one grain have the bulk crystal's tunnelling.", "The heat capacity and the diffusivity too are the vibrations' alone.", "Wavevectors q are in the reciprocal axes of the conventional cell.", "The remaining notes are on the crystal's structure and ground state.", "The gap in r²SCAN+U may be too narrow, but a U on Mo or W can also open a gap in a crystal that is really a metal.", "r²SCAN+U can choose the wrong magnetic order, or give one to a crystal that really has none.", "A U can give moments to a compound with one d electron that really has none, as it does the metal SrVO₃, and VO₂, whose ions really pair."], "caution": "Some of these results are doubtful; see the notes after them.", "values": {"conductivity_W_per_m_K": 7.7, "conductivity_by_axis_W_per_m_K": {"a": 6.6, "b": 4.3, "c": 12}, "isotopically_pure_conductivity_W_per_m_K": 7.7, "conductivity_in_100_nm_grains_W_per_m_K": 6.5, "conductivity_by_axis_within_one_100_nm_grain_W_per_m_K": {"a": 5.9, "b": 3.8, "c": 9.9}, "frequency_below_which_heat_is_carried_in_100_nm_grains_cm-1": {"50%": 128, "90%": 297}, "percent_of_heat_by_the_lowest_three_branches_in_100_nm_grains": 54, "lattice_thermal_diffusivity_mm2_per_s": 2.4, "isochoric_heat_capacity_MJ_per_m3_K": 3.18, "heat_carriers": {"median_free_path_nm": 7.8, "median_speed_km_per_s": 3.7, "median_lifetime_ps": 1.9, "percent_of_heat_capacity_that_carries_half_the_heat": 4.0}, "heat_carriers_along_the_best_direction": {"median_speed_km_per_s": 3.3, "median_lifetime_ps": 1.6, "percent_of_heat_capacity_that_carries_half_the_heat": 2.1}, "heat_carriers_along_the_worst_direction": {"median_speed_km_per_s": 2.7, "median_lifetime_ps": 2.5, "percent_of_heat_capacity_that_carries_half_the_heat": 1.1}, "frequency_below_which_heat_is_carried_cm-1": {"50%": 110, "90%": 278}, "percent_of_heat_by_frequency_cm-1": {"0 to 50": 15, "50 to 100": 28, "100 to 150": 23, "150 to 200": 13, "200 to 250": 9, "250 to 300": 4, "300 to 350": 2, "350 to 400": 1, "over 400": 5}, "percent_of_heat_by_branch": {"1": 23, "2": 21, "3": 16, "4": 14, "5": 7, "6": 4, "7 to 18": 15}, "modes_that_carry_the_most_heat": [{"branch": 1, "at": "q = (0, 0, 1/17)", "equivalent_wavevectors": 2, "frequency_cm-1": 20, "speed_km_per_s": 3.3, "lifetime_ps": 140, "percent_of_heat": 2.2}, {"branch": 1, "at": "q = (1/9, 0, 1/17)", "equivalent_wavevectors": 4, "frequency_cm-1": 23, "speed_km_per_s": 3.0, "lifetime_ps": 92, "percent_of_heat": 2.0}, {"branch": 2, "at": "q = (0, 0, 1/17)", "equivalent_wavevectors": 2, "frequency_cm-1": 27, "speed_km_per_s": 4.3, "lifetime_ps": 67, "percent_of_heat": 1.8}, {"branch": 3, "at": "q = (1/9, 1/7, 1/17)", "equivalent_wavevectors": 8, "frequency_cm-1": 75, "speed_km_per_s": 7.0, "lifetime_ps": 7.0, "percent_of_heat": 1.6}, {"branch": 1, "at": "q = (0, 1/7, 1/17)", "equivalent_wavevectors": 4, "frequency_cm-1": 31, "speed_km_per_s": 3.8, "lifetime_ps": 39, "percent_of_heat": 1.5}, {"branch": 3, "at": "q = (1/9, 0, 1/17)", "equivalent_wavevectors": 4, "frequency_cm-1": 67, "speed_km_per_s": 7.9, "lifetime_ps": 7.0, "percent_of_heat": 1.0}, {"branch": 3, "at": "q = (0, 1/7, 1/17)", "equivalent_wavevectors": 4, "frequency_cm-1": 65, "speed_km_per_s": 6.7, "lifetime_ps": 5.9, "percent_of_heat": 0.7}, {"branch": 3, "at": "q = (1/9, 0, 0)", "equivalent_wavevectors": 2, "frequency_cm-1": 46, "speed_km_per_s": 8.1, "lifetime_ps": 8.0, "percent_of_heat": 0.7}], "heat_capacity_weighted_anharmonic_linewidth_percent_of_frequency": 5.6, "cubic_forces_at_classical_thermal_displacements_percent_of_harmonic": 20, "four_phonon_percent_of_heat_carrying_phonons_scattering": 16, "tunnelling_percent_of_conductivity": 9}, "structure": {"cell": {"a": 6.645, "b": 6.781, "c": 3.209}, "sites": [["In", "2a", 0, 0, 0], ["Mo", "2c", 0.5, 0, 0.5], ["O", "4h", 0.2156, 0, 0.5], ["O", "4i", 0, 0.3165, 0]], "relaxed_in": "r²SCAN+U (U = 2.7 eV on Mo)", "starting_structure": "a calculated one from the Alexandria database"}, "ground_state": {"method": "r²SCAN+U", "program": "dft", "energy_above_hull_meV_per_atom": 8, "magnetic_order": "ferromagnetic", "kind_of_order_is_decided_in_this_method": false}, "notes_on_the_results": {"notes": ["The conductivity would be 24% higher without four-phonon scattering, and 4% lower in the relaxation-time approximation.", "Our own correction for the longest sound waves, which phono3py's mesh samples poorly, gives 6% of the conductivity.", "Tunnelling isn't calculated again for the mean values without four-phonon scattering, with one isotope of each element and in grains, but is held at 0.67 W/(m K).", "By the fitted force constants, the lowest optical mode at Γ is 57 cm⁻¹, moving the atoms mostly along c, with 61% of its kinetic energy on Mo and 30% on In; and the lowest mode of the waves that double the cell, at q = (1/2, 1/2, 0), is 45 cm⁻¹, moving the atoms mostly along c, with 95% of its kinetic energy on Mo. But a separate calculation by frozen waves gave 29 cm⁻¹ for the lowest optical mode at Γ and 15 cm⁻¹ for the lowest mode of the waves that double the cell. So at least one of the two calculations is off there, and the conductivity may be too.", "At 600 K its phonons are strongly damped. Heat then also shifts their frequencies, which is left out, and can change the value by a third or more.", "In its harmonic spectrum, by frozen waves, a mode at Γ or on the zone's boundary is too soft, beside the calculation's noise, to be sure of its frequency or that it's real.", "The remaining notes are on the crystal's structure and ground state.", "The magnetic order is undecided, since the lowest states are too close to rank with confidence.", "The gap depends on the order: in r²SCAN+U and on the same k-points, another state, with opposed spins and no net moment, has a gap that is 0.22 eV wider.", "A U works against bonds between atoms of Mo or W, and favours moments in their place: in our tests with r²SCAN, it removed the pairs of MoO₂'s measured structure, and took the real La₂Mo₂O₇ from 9 to 67 meV per atom above the hull. Here such atoms have moments and lie near enough to bond, so those moments, the structure and any gap may be false, and the crystal may seem more stable than it is."]}, "run_times": {"this_property": ["Drawing of randomly displaced supercells: 1 s on 4 vCPUs (AMD EPYC).", "r²SCAN+U single point, 88 runs (spin-polarised): from 8 s (24 atoms, 24 k-points) to 39 s (30 atoms, 15 k-points) on 16 vCPUs, summing to 23 min.", "r²SCAN+U single point, 72 runs (spin-polarised): from 18 s (18 atoms, 24 k-points) to 33 s (24 atoms, 20 k-points) on 4 vCPUs (AMD EPYC), summing to 31 min.", "PBEsol+U single point, 5 runs (6 atoms, spin-polarised): from 4 s (128 k-points) to 10 s (512 k-points) on 4 vCPUs, summing to 31 s.", "PBEsol+U search for the lowest filling of the orbitals, 2 runs (6 atoms, 45 k-points, spin-polarised, light settings): 3 to 12 s each on 4 vCPUs (Intel Xeon).", "PBEsol+U relaxation (6 atoms, 128 k-points, spin-polarised, 6 steps): 10 s on 4 vCPUs (Intel Xeon).", "PBEsol+U single point with band energies, 3 runs (6 atoms, 512 k-points, spin-polarised): from 8 s (bands at 34 k-points) to 14 s (bands at 44 k-points) on 4 vCPUs, summing to 36 s.", "PBEsol+U DFPT permittivity and Born charges with their ground state (6 atoms, 192 k-points, 768-point k-mesh for the field's response in a reduced basis, 1,600-point k-mesh for the sum of the electric susceptibility, spin-polarised): 2.5 min on 4 vCPUs (AMD EPYC).", "phono3py and FourPhonon, phonon Boltzmann transport with three-phonon scattering and randomly sampled four-phonon processes, after a fit of force constants to given forces (6 atoms, 2,142 three-phonon q-points): 5.3 min on 16 vCPUs (Intel Xeon).", "Together these used 9.7 vCPU-hours."]}}